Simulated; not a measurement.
{"material": "amorphous SiO₂/largely crystalline HfO₂ with an oxide layer of 50% Mg and 50% Zr", "family": "dipole layers between amorphous silica and largely crystalline hafnia", "design": {"dopant": "Zr", "codopant": "Mg", "share": 50}, "added_cations_1e14_per_cm2": {"Mg": 3.63, "Zr": 3.63}, "method": "Learned potentials made this structure. NEP89 quenched the two films, and PET-MAD relaxed them, and then, with every mass set to 25 u, melted the middle of the stack at 5000 K, held it at 3200 K for 4.5 ps, cooled it to 1400 K in 9 ps and then to 100 K, and relaxed it. r²SCAN at 500 eV (PAW, Γ point, dipole correction) then relaxed it for up to 12 steps, towards 0.12 eV/Å. Atoms tagged 0 stayed where the potentials put them, and those tagged 2 moved as one body. The undoped stacks' and crystalline oxides' values were calculated beforehand in the DFT code, with the same PAW files. A threshold shift is the vacuum step of a blank, which is the same stack with a layer of HfO₂, less this stack's.", "check_against_measurements": "This method missed its check: for six elements, differences between mean shifts were 0.32 V off, where 0.25 was allowed and predicting no change gives 0.44. That supports a large change's direction, and not its size. The other quantities are unchecked. No measured shift was compared for Zr.", "limits": "There is no silicon channel, gate metal or fixed charge, and the layer was put at the interface by hand. The potentials have no explicit long-range electrostatics. PET-MAD's energies favour large dipoles more than r²SCAN's do, so it probably exaggerates differences between layers. The slab's free faces can set its gap. The melt's height is fixed by an assumed volume for each oxide, which the added thickness mostly repeats.", "note": "This is one small glass. Its step scatters from glass to glass by 0.6 to 1.2 V, depending on the layer, so only the mean of many is a prediction. A state's shares are as the DFT code divides it among the atoms, and another division would give other shares.", "zero_of_the_shifts": "The blank only adds HfO₂ to HfO₂, which should shift nothing, yet its vacuum step lies 0.26 ± 0.05 V from that of the stack with no layer, for an unknown cause. So the zero of these shifts is unsure by about that much, and those from the blank were mostly more negative than the measured ones. This layer's mean shift is negative from the blank and positive from the stack with no layer, so the calculation doesn't show which way it moves a threshold.", "threshold_shift_of_all_cells_V": {"mean": -0.186, "standard_error": 0.068, "cells": 127, "mean_from_the_stack_with_no_layer": 0.075}, "r2SCAN": {"vacuum_step_hafnia_less_silica_eV": -2.553, "slab_gap_eV": 3.068, "highest_filled_state_shares": {"O": 0.94, "Si": 0.05, "Hf": 0.0, "Mg": 0.02, "Zr": 0.0}, "lowest_empty_state_shares": {"O": 0.39, "Si": 0.0, "Hf": 0.6, "Mg": 0.0, "Zr": 0.0}, "threshold_shift_V": 0.691, "largest_force_left_eV_per_angstrom": 0.686, "dopants": {"Mg": {"effective_coordination_number": 4.06, "oxygen_bond_angstrom": 2.026, "share_of_its_oxygens_on_Si": 0.41, "share_of_its_oxygens_on_Hf": 0.65}, "Zr": {"effective_coordination_number": 5.17, "oxygen_bond_angstrom": 2.068, "share_of_its_oxygens_on_Si": 0.4, "share_of_its_oxygens_on_Hf": 0.6}}, "Si_O_Si_bridges": 41, "oxygens_on_one_Si": 14, "O_O_bonds": 0}, "structure_from_the_learned_potentials": {"cell_angstrom": [10.5, 10.5, 28.0], "elements": "O O O O Si O Si O O O O O Si O O Si Si Si O Si Si O O O Si O Si O O Si O O O Si O O O O O Si Si O O Si O O O O O Si Si O O O O O O Si Si O Si O O O Si Si O O Si O O Si O Hf Hf O O O O O O O O O O O O Hf O O Hf Hf O O O Hf Hf O O Hf O Hf Hf O Hf Hf Hf Hf O O Hf O Hf O O O O O O O O O O Hf O O O O Hf Hf Hf Hf O O O O Hf O Hf O O Hf O O O Mg Zr O O Zr O O Zr Mg Mg O O O Zr Mg O O O O", "tags": "01001111001000010100011011110001001000001110110010001011111100011010110121211222221112211222122211121112112111222212111121112122211212222221211111111111111111111111", "positions_angstrom": [[7.958, 3.794, 7.4], [6.375, 8.647, 9.74], [5.118, 6.359, 5.099], [9.864, 5.05, 5.849], [2.874, 9.701, 9.34], [0.863, 2.83, 9.6], [3.655, 4.919, 10.153], [5.283, 9.845, 11.862], [9.252, 0.925, 7.551], [0.346, 1.408, 5.418], [4.166, 4.111, 11.524], [6.62, 9.999, 7.413], [1.799, 3.466, 8.362], [5.679, 4.941, 7.188], [5.818, 0.955, 5.24], [0.918, 6.331, 11.06], [1.825, 1.175, 6.095], [6.236, 8.597, 11.348], [1.164, 7.209, 6.306], [4.845, 2.131, 5.791], [5.746, 4.946, 5.556], [6.511, 3.416, 9.462], [6.088, 2.2, 11.661], [1.703, 10.051, 6.101], [0.809, 1.365, 10.327], [5.039, 7.503, 11.728], [7.83, 7.372, 13.506], [8.818, 6.06, 13.548], [5.318, 7.782, 7.429], [0.31, 5.913, 6.88], [3.46, 8.271, 5.754], [10.431, 5.059, 11.263], [8.858, 8.914, 8.58], [5.643, 9.071, 8.362], [2.991, 8.856, 10.729], [2.117, 8.838, 8.18], [7.311, 4.863, 5.091], [4.976, 3.59, 5.039], [1.847, 2.175, 7.383], [2.095, 8.552, 6.581], [9.3, 7.4, 9.211], [9.038, 0.413, 13.29], [7.532, 0.8, 9.629], [9.296, 1.217, 5.921], [8.566, 2.82, 10.927], [3.222, 3.795, 9.028], [4.357, 10.012, 8.68], [9.771, 6.56, 7.906], [8.165, 6.55, 9.945], [6.4, 3.652, 7.872], [5.002, 7.804, 5.829], [8.697, 2.614, 5.345], [0.137, 7.469, 10.189], [8.28, 0.032, 5.372], [10.08, 0.394, 9.917], [9.661, 3.028, 13.503], [2.298, 5.784, 10.432], [8.871, 0.064, 8.891], [7.181, 2.194, 10.423], [1.254, 6.843, 12.566], [6.719, 10.214, 5.776], [3.318, 1.574, 5.518], [5.481, 2.404, 7.301], [0.724, 1.471, 11.992], [10.229, 1.517, 13.295], [8.514, 4.124, 5.903], [2.149, 0.57, 9.809], [6.064, 8.851, 5.151], [5.514, 3.625, 12.306], [7.614, 8.251, 12.13], [1.253, 4.799, 7.613], [4.0, 8.77, 11.983], [6.336, 2.562, 21.137], [9.288, 2.555, 18.839], [7.801, 2.56, 22.53], [2.041, 9.658, 17.084], [8.004, 4.053, 18.488], [1.083, 6.063, 21.14], [1.083, 9.567, 21.137], [1.086, 2.566, 21.147], [9.059, 9.576, 20.939], [3.847, 7.816, 22.896], [4.683, 9.729, 17.263], [4.812, 7.816, 19.232], [3.386, 5.505, 14.54], [6.653, 4.308, 22.959], [3.81, 9.577, 20.941], [1.073, 4.339, 17.23], [6.772, 4.676, 12.002], [3.845, 4.314, 22.907], [5.223, 7.811, 21.43], [7.805, 6.059, 22.529], [7.308, 0.539, 15.821], [1.408, 7.815, 22.949], [9.061, 2.563, 20.948], [5.217, 0.813, 21.429], [8.982, 9.751, 18.793], [0.028, 2.507, 17.234], [7.86, 1.136, 18.573], [10.467, 0.816, 21.432], [4.975, 0.828, 19.304], [8.922, 10.185, 15.131], [0.882, 7.878, 17.436], [6.658, 7.81, 22.955], [5.835, 7.82, 17.535], [6.238, 0.679, 17.494], [7.806, 9.564, 22.526], [3.859, 2.661, 18.768], [5.183, 2.456, 17.152], [10.259, 0.74, 19.348], [2.555, 6.063, 22.526], [6.332, 9.562, 21.14], [2.554, 2.564, 22.534], [9.093, 4.314, 22.903], [5.023, 4.329, 19.326], [1.401, 0.813, 22.958], [10.407, 4.355, 19.224], [2.496, 1.137, 18.496], [2.517, 4.199, 18.803], [7.192, 6.577, 18.292], [9.092, 0.812, 22.904], [7.0, 5.029, 15.907], [9.891, 9.543, 16.971], [3.478, 6.022, 18.797], [6.65, 0.813, 22.955], [0.349, 0.974, 14.818], [3.843, 0.816, 22.903], [1.405, 4.317, 22.961], [10.47, 7.816, 21.427], [8.915, 5.89, 18.839], [1.575, 1.181, 16.51], [10.469, 4.312, 21.435], [9.988, 7.893, 19.164], [9.06, 6.065, 20.943], [9.097, 7.817, 22.896], [3.813, 6.06, 20.943], [2.554, 9.567, 22.524], [3.81, 2.568, 20.948], [5.217, 4.309, 21.434], [7.166, 9.281, 18.02], [6.334, 6.058, 21.144], [5.328, 5.73, 15.028], [2.296, 7.952, 18.943], [4.868, 7.805, 15.7], [3.307, 8.884, 13.423], [4.17, 2.541, 15.302], [3.367, 9.161, 15.379], [0.468, 4.847, 15.31], [8.407, 8.352, 14.678], [1.625, 6.207, 14.366], [3.245, 0.73, 15.344], [9.911, 6.188, 17.142], [8.908, 4.328, 12.162], [6.306, 4.602, 17.75], [6.528, 5.694, 10.262], [2.021, 6.149, 17.305], [5.21, 3.603, 13.936], [6.373, 6.826, 13.866], [3.352, 9.77, 18.833], [8.937, 5.367, 15.453], [2.498, 3.006, 16.453], [4.795, 5.882, 17.254], [4.818, 5.802, 9.594], [1.588, 7.937, 15.427]]}, "structure_after_r2SCAN": {"cell_angstrom": [10.5, 10.5, 28.0], "elements": "O O O O Si O Si O O O O O Si O O Si Si Si O Si Si O O O Si O Si O O Si O O O Si O O O O O Si Si O O Si O O O O O Si Si O O O O O O Si Si O Si O O O Si Si O O Si O O Si O Hf Hf O O O O O O O O O O O O Hf O O Hf Hf O O O Hf Hf O O Hf O Hf Hf O Hf Hf Hf Hf O O Hf O Hf O O O O O O O O O O Hf O O O O Hf Hf Hf Hf O O O O Hf O Hf O O Hf O O O Mg Zr O O Zr O O Zr Mg Mg O O O Zr Mg O O O O", "tags": "01001111001000010100011011110001001000001110110010001011111100011010110121211222221112211222122211121112112111222212111121112122211212222221211111111111111111111111", "positions_angstrom": [[7.958, 3.794, 7.4], [6.382, 8.518, 9.72], [5.118, 6.359, 5.099], [9.864, 5.05, 5.849], [2.863, 9.741, 9.294], [0.826, 2.87, 9.536], [3.76, 4.984, 10.03], [5.313, 10.18, 11.543], [9.252, 0.925, 7.551], [0.346, 1.408, 5.418], [4.224, 4.187, 11.412], [6.62, 9.999, 7.413], [1.799, 3.466, 8.362], [5.679, 4.941, 7.188], [5.818, 0.955, 5.24], [1.192, 6.542, 10.959], [1.825, 1.175, 6.095], [6.315, 8.931, 11.319], [1.164, 7.209, 6.306], [4.845, 2.131, 5.791], [5.746, 4.946, 5.556], [6.463, 3.314, 9.423], [6.323, 2.429, 11.724], [1.703, 10.051, 6.101], [0.829, 1.435, 10.287], [5.17, 7.827, 11.881], [8.135, 7.792, 13.372], [8.934, 6.396, 13.148], [5.318, 7.782, 7.429], [0.31, 5.913, 6.88], [3.46, 8.271, 5.754], [10.759, 5.232, 11.057], [8.858, 8.914, 8.58], [5.643, 9.071, 8.362], [3.063, 8.837, 10.618], [2.117, 8.838, 8.18], [7.311, 4.863, 5.091], [4.976, 3.59, 5.039], [1.847, 2.175, 7.383], [2.095, 8.552, 6.581], [9.452, 7.463, 9.209], [9.0, 0.946, 12.982], [7.613, 0.794, 9.735], [9.296, 1.217, 5.921], [8.682, 3.067, 10.688], [3.224, 3.824, 9.005], [4.357, 10.012, 8.68], [9.771, 6.56, 7.906], [8.407, 6.526, 10.076], [6.4, 3.652, 7.872], [5.002, 7.804, 5.829], [8.697, 2.614, 5.345], [0.295, 7.644, 10.12], [8.28, 0.032, 5.372], [10.141, 0.397, 9.916], [9.575, 3.6, 13.163], [2.536, 6.033, 10.263], [8.91, 0.086, 8.909], [7.295, 2.292, 10.397], [1.529, 7.058, 12.461], [6.719, 10.214, 5.776], [3.318, 1.574, 5.518], [5.481, 2.404, 7.301], [0.765, 1.776, 11.896], [10.158, 2.072, 13.063], [8.514, 4.124, 5.903], [2.178, 0.613, 9.815], [6.064, 8.851, 5.151], [5.654, 3.88, 12.13], [7.742, 8.611, 11.97], [1.253, 4.799, 7.613], [4.061, 9.088, 11.846], [6.39, 3.23, 20.709], [9.271, 3.214, 18.441], [7.855, 3.228, 22.102], [2.016, 10.321, 16.795], [8.018, 4.765, 18.334], [1.137, 6.73, 20.712], [1.138, 10.235, 20.709], [1.14, 3.233, 20.719], [9.113, 10.243, 20.512], [3.901, 8.484, 22.468], [4.683, 10.41, 16.833], [4.953, 8.402, 18.738], [3.609, 5.66, 14.446], [6.707, 4.976, 22.531], [3.864, 10.244, 20.513], [1.108, 5.037, 17.065], [6.749, 5.075, 11.78], [3.9, 4.982, 22.479], [5.277, 8.478, 21.003], [7.86, 6.727, 22.101], [7.225, 0.85, 15.39], [1.462, 8.483, 22.521], [9.116, 3.231, 20.52], [5.271, 1.48, 21.001], [8.99, 10.407, 18.377], [0.005, 3.238, 16.851], [7.914, 1.822, 18.011], [10.521, 1.483, 21.004], [5.024, 1.49, 18.877], [8.963, 10.69, 14.786], [0.966, 8.462, 17.072], [6.713, 8.478, 22.527], [5.916, 8.484, 16.983], [6.235, 1.324, 17.039], [7.86, 10.232, 22.098], [3.836, 3.316, 18.317], [5.219, 3.113, 16.745], [10.27, 1.418, 18.928], [2.61, 6.73, 22.098], [6.387, 10.23, 20.713], [2.608, 3.232, 22.106], [9.147, 4.982, 22.475], [5.074, 4.981, 18.888], [1.456, 1.48, 22.53], [10.452, 4.996, 18.862], [2.504, 1.741, 18.254], [2.565, 4.943, 18.58], [7.391, 7.272, 17.546], [9.147, 1.48, 22.476], [7.231, 5.106, 15.499], [9.927, 10.147, 16.621], [3.672, 6.653, 18.328], [6.704, 1.48, 22.527], [0.208, 1.594, 14.617], [3.898, 1.483, 22.475], [1.459, 4.984, 22.533], [10.525, 8.483, 20.999], [8.97, 6.585, 18.419], [1.525, 1.812, 16.287], [10.524, 4.98, 21.007], [10.04, 8.562, 18.787], [9.114, 6.733, 20.515], [9.152, 8.484, 22.468], [3.867, 6.728, 20.515], [2.609, 10.235, 22.096], [3.865, 3.235, 20.521], [5.272, 4.977, 21.006], [7.134, 9.951, 17.738], [6.388, 6.726, 20.716], [5.614, 5.982, 14.7], [2.408, 8.515, 18.527], [4.681, 8.436, 15.331], [3.274, 9.53, 13.143], [4.005, 3.287, 14.999], [3.316, 9.842, 15.075], [0.646, 5.261, 15.021], [8.901, 8.818, 14.323], [1.925, 6.616, 14.318], [3.089, 1.467, 15.045], [10.239, 6.723, 16.899], [8.924, 4.86, 11.521], [6.434, 5.113, 17.359], [6.466, 6.42, 10.303], [2.282, 6.734, 16.775], [5.406, 3.992, 13.745], [6.727, 7.472, 14.078], [3.41, 10.404, 18.442], [9.132, 5.125, 14.712], [2.579, 3.602, 16.446], [5.055, 6.42, 16.748], [4.957, 5.804, 9.454], [1.656, 8.528, 15.109]]}, "run_times": ["melt and quench of 2 cells with the learned potential PET-MAD, 64 runs (164 atoms): 2,145 to 4,724 s each on 4 vCPUs (AMD EPYC, Intel Xeon).", "r²SCAN relaxation, 127 runs (164 atoms): 98 to 1,416 s each on 16 vCPUs (AMD EPYC, Intel Xeon).", "HSE06 single point, 4 runs (164 atoms): 370 to 740 s each on 16 vCPUs (AMD EPYC, Intel Xeon)."]}